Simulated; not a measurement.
{"formula": "Ho2CuGe4O12", "space_group": "P-1", "property": "effective masses", "method": {"name": "r²SCAN without spin–orbit coupling or phonons, as the bare bands' conductivity masses, averaged over each edge's carriers at 300 K", "program": "Our DFT code and BoltzTraP2 26.3.1", "known_error": "We have no test on magnets or on bands as narrow as its electrons' and holes', whose masses depend strongly on the functional, and whose real carriers often hop as small polarons."}, "notes": ["A carrier's mass is the harmonic mean over directions.", "The distance to the next band is the least at one k-point, among the states within 0.1 eV of the edge.", "A density-of-states mass is that of one band with both spins which would hold as many carriers.", "Real 4f levels, which are left out, can lie within the gap, and then take the place of a band edge.", "The moments are held in their order, which a real crystal may have lost at 300 K. Another order, even of nearly the same energy, can halve or double a heavy mass.", "Coordinates of k are in the reciprocal axes of the conventional cell.", "The remaining notes are on the crystal's structure and ground state.", "Ho is calculated as trivalent, with its 4f electrons held in the core, so their moment and levels are left out. Its PAW file is pslibrary's, regenerated with an added f projector that was set by agreement with VASP.", "r²SCAN can choose the wrong magnetic order, or give one to a crystal that really has none."], "caution": "Some of these results are doubtful; see the notes after them.", "structure": {"cell": {"a": 4.922, "b": 7.168, "c": 7.874, "alpha": 66.52, "beta": 87.27, "gamma": 77.44}, "sites": [["Ho", "2i", 0.0471, 0.7687, 0.453], ["Cu", "1a", 0, 0, 0], ["Ge", "2i", 0.42, 0.3823, 0.7941], ["Ge", "2i", 0.4611, 0.1654, 0.2238], ["O", "2i", 0.2174, 0.4229, 0.6042], ["O", "2i", 0.2268, 0.065, 0.3895], ["O", "2i", 0.2479, 0.0093, 0.7969], ["O", "2i", 0.2525, 0.7735, 0.1931], ["O", "2i", 0.2669, 0.3038, 0.0103], ["O", "2i", 0.4111, 0.6565, 0.7129]], "relaxed_in": "r²SCAN", "starting_structure": "a measured one from the Crystallography Open Database"}, "values": {"electron_mass_mₑ": 8.4, "electron_masses_by_direction_mₑ": {"at 13° from [1−10]": 4.3, "at 6° from the normal to the ab plane": 10, "at 10° from [110]": 33}, "electron_density_of_states_mass_mₑ": 7.2, "effective_density_of_conduction_states_at_300_K_per_cm3": 4.9e+20, "conduction_bottom_at": "zone-boundary point k = (0, 0.5, 0.5)", "distance_to_the_next_conduction_band_of_its_spin_eV": 1.45, "distance_to_the_conduction_bottom_of_the_other_spin_eV": 1.41, "hole_mass_mₑ": 3.6, "hole_masses_by_direction_mₑ": {"at 28° from the normal to the bc plane": 2.4, "at 15° from [10−1]": 2.7, "at 16° from b": 24}, "hole_density_of_states_mass_mₑ": 4.0, "effective_density_of_valence_states_at_300_K_per_cm3": 2e+20, "valence_top_at": "near k = (−0.44, 0.25, 0.63)", "distance_to_the_next_valence_band_of_its_spin_eV": 0.45, "distance_to_the_valence_top_of_the_other_spin_eV": 0.21}, "ground_state": {"method": "r²SCAN", "program": "our DFT code", "energy_above_hull_meV_per_atom": 27, "magnetic_order_without_4f_moments": "ferromagnetic", "kind_of_order_is_decided_in_this_method": false}, "notes_on_the_results": {"notes": ["The gap of these bands, 1.93 eV, is well under HSE06's, 4.30, but HSE06 can overstate the gaps of such compounds, so either may be the nearer.", "The remaining notes are on the crystal's structure and ground state.", "The magnetic order is undecided, since the lowest states are too close to rank with confidence.", "The gap depends on the order: in r²SCAN and on the same k-points, another state, with opposed spins and no net moment, has a gap that is 0.08 eV wider.", "Without a U, the gap in r²SCAN of a compound with moments on an open d shell can be several times too narrow."]}, "run_times": {"this_property": ["Our DFT code, r²SCAN single point with band energies, 5 runs (19 atoms, 192 k-points, spin-polarised): from 31 s (bands at 2 k-points) to 2.3 min (bands at 320 k-points) on 16 vCPUs, summing to 6.8 min.", "BoltzTraP2, band interpolation and Boltzmann transport (19 atoms, 6 bands, 374 irreducible k-points): 5 s on 4 vCPUs (Intel Xeon).", "Together these used 1.8 vCPU-hours."]}}